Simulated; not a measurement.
{"formula": "ScHf2Zn2", "space_group": "Cmcm", "property": "electric field gradients and quadrupole couplings", "method": {"name": "r²SCAN", "program": "dft", "known_error": "In our tests on 74 crystals, 83 quadrupole couplings of various elements lay typically 10% from the measured ones, and within 25% four times in five, though small ones can be far off."}, "notes": ["The gradients are for atoms at rest. Vzz is the tensor's principal value of largest size. A coupling is the size of eQVzz/h, for the isotope's tabulated quadrupole moment Q (Stone, IAEA, INDC(NDS)-0833, 2021). A site's number counts its element's sites in the structure's order.", "Spin–orbit coupling is left out, which can move the gradients at and beside Hf. In our tests it moved some heavy elements' by next to nothing, and Bi's in Bi₂Se₃ by over half."], "caution": "Some of these results are doubtful; see the notes after them.", "structure": {"cell": {"a": 3.253, "b": 24.604, "c": 4.728}, "sites": [["Sc", "4c", 0, 0.1498, 0.25], ["Hf", "4c", 0, 0.7671, 0.25], ["Hf", "4c", 0, 0.9551, 0.25], ["Zn", "4c", 0, 0.3642, 0.25], ["Zn", "4c", 0, 0.5525, 0.25]], "relaxed_in": "r²SCAN", "starting_structure": "a calculated one from the Alexandria database"}, "values": {"sites": {"Sc": {"Vzz_1e21_V_per_m2": -2.26, "asymmetry": 0.46, "Vzz_axis": "along b", "isotope": "45Sc", "quadrupole_coupling_size_MHz": 12.0, "highest_NQR_line_MHz": 2.52}, "Hf1": {"Vzz_1e21_V_per_m2": -18.8, "asymmetry": 0.69, "isotope": "177Hf", "quadrupole_coupling_size_MHz": 1532, "highest_NQR_line_MHz": 312}, "Hf2": {"Vzz_1e21_V_per_m2": -7.52, "asymmetry": 0.24, "isotope": "177Hf", "quadrupole_coupling_size_MHz": 613, "highest_NQR_line_MHz": 131}, "Zn1": {"Vzz_1e21_V_per_m2": -1.77, "asymmetry": 0.97, "isotope": "67Zn", "quadrupole_coupling_size_MHz": 5.22, "highest_NQR_line_MHz": 1.39}, "Zn2": {"Vzz_1e21_V_per_m2": -1.32, "asymmetry": 0.58, "isotope": "67Zn", "quadrupole_coupling_size_MHz": 3.91, "highest_NQR_line_MHz": 1.11}}}, "ground_state": {"method": "r²SCAN", "program": "dft", "energy_above_hull_meV_per_atom": 60, "magnetic_order": "none"}, "notes_on_the_results": {"notes": ["At Hf1, Hf2, Zn1 and Zn2, a coarser mesh of k-points may change the gradient by up to a quarter, or by 0.04 × 10²¹ V/m² where it is small.", "Where the asymmetry is near 1, Vzz's sign and axis say little."]}, "run_times": {"this_property": ["r²SCAN single point with electric field gradients, 2 runs (10 atoms): 18 s (1,120 k-points) and 30 s (2,250 k-points) on 16 vCPUs (AMD EPYC)."]}}